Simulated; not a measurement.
{"formula": "Cu3(PO4)2·H2O", "space_group": "C2/c", "property": "refractive index and optical absorption", "method": {"name": "r²SCAN by independent particles, moved to HSE06's gap, without excitons, local fields, phonons or spin–orbit coupling", "program": "dft", "known_error": "We have no test on magnets, and in our tests on 54 other crystals with direct gaps over 1.2 eV, it missed the refractive index measured below the gap by 3% on average."}, "notes": ["The onsets share the error of HSE06's gap. In our tests on nine magnetic oxides of copper, HSE06's gap was always wider than the measured one, by 1.4 eV on average.", "The remaining notes are on the crystal's structure and ground state.", "r²SCAN can choose the wrong magnetic order, or give one to a crystal that really has none."], "caution": "Some of these results are doubtful; see the notes after them.", "values": {"refractive_index_at_long_wavelengths": 1.79, "electronic_permittivity": 3.19, "refractive_index_at_589_nm": 1.83, "refractive_index_at_589_nm_by_polarisation": {"nearly perpendicular to the ab plane": 1.75, "at 8° from a": 1.85, "along b": 1.89}, "birefringence_at_long_wavelengths": 0.114, "birefringence_at_589_nm": 0.133, "abbe_number": 23, "onset_of_direct_absorption_at_1_per_μm_eV": 3.75, "onset_above_band_gap_eV": 0.02, "onset_of_direct_absorption_at_10_per_μm_eV": 4.19, "direct_absorption_at_589_nm_per_μm": 0, "efficiency_of_an_ideal_solar_cell_0.5_μm_thick_by_direct_absorption_percent": 0.4}, "structure": {"cell": {"a": 17.834, "b": 6.181, "c": 12.169, "beta": 104.38}, "sites": [["Cu", "8f", 0.0895, 0.1887, 0.3611], ["Cu", "8f", 0.1137, 0.4082, 0.6826], ["Cu", "8f", 0.238, 0.0929, 0.9008], ["H", "8f", 0.0299, -0.0043, 0.136], ["H", "8f", 0.0466, 0.2357, 0.0951], ["P", "8f", 0.068, 0.3197, 0.9031], ["P", "8f", 0.2471, 0.1054, 0.6437], ["O", "8f", 0.0185, 0.2609, 0.6256], ["O", "8f", 0.0213, 0.1534, 0.1468], ["O", "8f", 0.0829, 0.4929, 0.324], ["O", "8f", 0.0968, 0.3834, 0.0267], ["O", "8f", 0.1109, 0.1188, 0.8723], ["O", "8f", 0.1632, 0.167, 0.6231], ["O", "8f", 0.2039, 0.2062, 0.3892], ["O", "8f", 0.215, 0.4471, 0.2293], ["O", "8f", 0.2446, 0.4036, 0.9273]], "relaxed_in": "r²SCAN", "starting_structure": "a measured one from the Crystallography Open Database"}, "ground_state": {"method": "r²SCAN", "program": "dft", "energy_above_hull_meV_per_atom": 1, "magnetic_order": "antiferromagnetic"}, "notes_on_the_results": {"notes": ["Every transition is moved up by 2.54 eV, which makes the least direct gap 3.73 eV, as in HSE06. That is also its band gap, to within 0.02 eV.", "The transition across r²SCAN's least direct gap is forbidden or nearly so: its Kane energy 2|p|²/m is under 0.01 eV. No transition at that point up to 3.0 eV higher has a mean Kane energy of 1 eV.", "Some polarisation reaches 1 per μm at 3.73 eV, and at 3.88 eV all of them do, a spread of 0.15 eV. The first polarisation lies at 52° from a and the last at 4° from b, 85° apart.", "Up to 11 eV, the mean ε₂, smoothed by 0.1 eV, has peaks of 2.1 at 4.6 eV and 1.1 at 6.7 eV.", "The shift exceeds the gap that it corrects, so the strength of the absorption near the edge is uncertain. Where that absorption is strong, the index is uncertain too, even at long wavelengths. In a magnet one shift for all transitions is crude, and those within an ion's own shell, which colour many such crystals, are missing. Its magnetic order, with its orbitals, has less symmetry than the given structure, and so adds to any difference between polarisations. Domains, or warmth, would average that part out. Local fields, which are strong in a molecule or a molecular ion, would lower the index most along its bonds, and can halve the birefringence.", "The remaining notes are on the crystal's structure and ground state.", "Without a U, the gap in r²SCAN of a compound with moments on an open d shell can be several times too narrow."]}, "run_times": {"this_property": ["HSE06 single point with band energies (128 atoms, 4 k-points, bands at 1 k-point, spin-polarised): 93 s on 32 vCPUs (Intel Xeon).", "r²SCAN single point with independent-particle optics (128 atoms, 36 k-points, 803 bands, k·p interpolation between the k-points, spin-polarised): 7.9 min on 16 vCPUs (AMD EPYC).", "r²SCAN single point with independent-particle optics (128 atoms, 36 k-points, 1 k-point for the optics, 152 empty bands, spin-polarised): 7.7 min on 16 vCPUs (AMD EPYC).", "Together these used 5.0 vCPU-hours."]}}